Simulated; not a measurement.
{"formula": "YSc11", "space_group": "P6/mmm", "property": "plasma frequency and Fermi velocity", "method": {"name": "r²SCAN", "program": "The DFT code and BoltzTraP2 26.3.1", "known_error": "In our tests on 28 metals, its plasma frequencies missed the measured ones by 13% in the median and were mostly too high, most of all in the magnets Fe and FeSn, at 1.7 and 2.6 times the measured."}, "notes": ["BoltzTraP2 interpolated the bands from 180 irreducible k-points. The sums over the Fermi surface are at 300 K, without spin–orbit coupling. The plasma frequency is Drude's, unscreened. All electrons are taken to have one mean free path λ, which isn't calculated. Correlations that make electrons heavier are left out.", "These are the figures of the magnetic order that is given, and can change much with that order."], "caution": "The crystal's structure or ground state is in some doubt; see the notes after the results.", "structure": {"cell": {"a": 10.524, "c": 3.241}, "sites": [["Y", "1a", 0, 0, 0], ["Sc", "2c", "1/3", "2/3", 0], ["Sc", "3f", 0.5, 0, 0], ["Sc", "6m", 0.1781, 0.3562, 0.5]], "relaxed_in": "r²SCAN", "starting_structure": "a calculated one from the Alexandria database"}, "values": {"plasma_frequency_eV": 1.61, "rms_fermi_velocity_1e5_m_per_s": 1.59, "resistivity_times_mean_free_path_1e-16_ohm_m2": 33.8, "lowest_plasma_frequency_eV": 0.96, "highest_plasma_frequency_eV": 2.43, "resistivity_times_mean_free_path_along_best_axis_1e-16_ohm_m2": 15.8, "resistivity_times_mean_free_path_along_worst_axis_1e-16_ohm_m2": 78.4, "spin_polarisation_of_current_percent": 0}, "ground_state": {"method": "r²SCAN", "program": "dft", "energy_above_hull_meV_per_atom": 65, "magnetic_order": "ferromagnetic", "kind_of_order_is_decided_in_this_method": false}, "notes_on_the_results": {"notes": ["The plasma frequency is 0.96 eV in the ab plane and 2.43 along c, with a root mean square of 1.61.", "The resistivity times λ is 78.4 × 10⁻¹⁶ Ω m² in the ab plane and 15.8 along c, with a harmonic mean of 33.8.", "The mean plasma frequency is 1.14 eV for the majority spin and 1.13 eV for the minority spin, which add in squares. In these sums the two spins have 0.28 and 0.73 states per eV and atom, with root-mean-square velocities of 2.14 and 1.32 × 10⁵ m/s. With one relaxation time, the current's spin polarisation is 0%.", "The remaining notes are on the crystal's structure and ground state.", "The magnetic order is undecided, since the lowest states are too close to rank with confidence. DFT often gives a metal weak moments that the real one lacks, so this one's may not be real."]}, "run_times": {"this_property": ["r²SCAN single point with band energies, 5 runs (12 atoms, 540 k-points, spin-polarised): from 31 s (bands at 88 k-points) to 72 s (bands at 320 k-points) on 16 vCPUs (AMD EPYC), summing to 4.0 min.", "BoltzTraP2, band interpolation and Boltzmann transport, 3 runs (12 atoms): from 5 s (25 bands, 40 irreducible k-points) to 5 s (26 bands, 180 irreducible k-points) on 4 vCPUs (AMD EPYC), summing to 15 s.", "Together these used 65 vCPU-minutes."]}}